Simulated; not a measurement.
{"formula": "RbMn3FeO8", "space_group": "Cm", "property": "magnetic ordering temperature, exchange couplings and magnons", "method": {"name": "r²SCAN linear response, with a classical Monte Carlo", "program": "The DFT code and UppASD 6.0.2"}, "notes": ["The spins are turned slightly, with all the electrons free to relax, and the energy is mapped on E = −Σ J e·e over pairs of unit vectors, so a positive J favours parallel spins.", "The magnons are from linear spin-wave theory without anisotropy.", "The response leaves out the U with which the crystal was relaxed.", "The Curie–Weiss temperature is much rougher than an ordering temperature, and can have the wrong sign where couplings compete.", "A coupling's neighbours are the number of such pairs that an atom of its first site has, on average.", "An element's sites are numbered as they come in the structure.", "The remaining notes are on the crystal's structure and ground state.", "In our tests on oxides, the gap in r²SCAN with a U missed measured ones by 0.5 eV on average, and was about as often too wide as too narrow.", "r²SCAN+U can choose the wrong magnetic order, or give one to a crystal that really has none."], "caution": "Some of these results are doubtful; see the notes after them.", "structure": {"cell": {"a": 13.908, "b": 2.924, "c": 9.908, "beta": 134.79}, "sites": [["Rb", "2a", 0, 0, 0], ["Mn", "2a", 0.1512, 0, 0.8131], ["Mn", "2a", 0.3341, 0, 0.4823], ["Mn", "2a", 0.6691, 0, 0.5172], ["Fe", "2a", 0.8487, 0, 0.185], ["O", "2a", 0.0494, 0, 0.3821], ["O", "2a", 0.299, 0, 0.6429], ["O", "2a", 0.3243, 0, 0.2902], ["O", "2a", 0.3366, 0, 0.0323], ["O", "2a", 0.6425, 0, 0.9278], ["O", "2a", 0.6631, 0, 0.7003], ["O", "2a", 0.7042, 0, 0.3624], ["O", "2a", 0.9546, 0, 0.6126]], "relaxed_in": "r²SCAN+U (U = 1.7 eV on Mn and 2.5 eV on Fe)", "starting_structure": "a guess, made by putting other elements into another crystal's structure, and relaxing or resizing it with learned potentials"}, "values": {"neel_temperature_K": 125, "mean_field_temperature_K": 289, "curie_weiss_temperature_K": -282, "model_keeps_the_order": true, "magnon_bandwidth_meV": 63, "fastest_magnon_speed_km_per_s": 12, "slowest_magnon_speed_km_per_s": 2.3, "mean_spins_with_what_they_induce_μB": {"Mn1": 2.9, "Mn2": 2.86, "Mn3": 2.88, "Fe": 4.76}, "chief_couplings": [{"pair": "Mn1–Mn1", "distance_Å": 2.92, "neighbours": 2, "spins": "parallel", "J_meV": 9.1}, {"pair": "Mn2–Mn2", "distance_Å": 2.92, "neighbours": 2, "spins": "parallel", "J_meV": 4.2}, {"pair": "Mn3–Mn3", "distance_Å": 2.92, "neighbours": 2, "spins": "parallel", "J_meV": -0.6}, {"pair": "Fe–Fe", "distance_Å": 2.92, "neighbours": 2, "spins": "parallel", "J_meV": -8.5}, {"pair": "Mn2–Mn3", "distance_Å": 2.94, "neighbours": 2, "spins": "parallel", "J_meV": -0.02}, {"pair": "Mn1–Fe", "distance_Å": 3.0, "neighbours": 2, "spins": "opposed", "J_meV": -10.8}, {"pair": "Mn2–Fe", "distance_Å": 3.42, "neighbours": 2, "spins": "opposed", "J_meV": -30.7}, {"pair": "Mn1–Mn3", "distance_Å": 3.44, "neighbours": 2, "spins": "opposed", "J_meV": -9.1}, {"pair": "Mn1–Mn2", "distance_Å": 3.46, "neighbours": 2, "spins": "opposed", "J_meV": -4.5}, {"pair": "Mn1–Mn2", "distance_Å": 5.16, "neighbours": 1, "spins": "parallel", "J_meV": 2.0}, {"pair": "Mn3–Fe", "distance_Å": 3.49, "neighbours": 2, "spins": "opposed", "J_meV": -11.0}]}, "ground_state": {"method": "r²SCAN+U", "program": "dft", "energy_above_hull_meV_per_atom": 0, "magnetic_order": "antiferromagnetic"}, "notes_on_the_results": {"notes": ["In this calculation it is an insulator. The moments on O3 (0.17 μB) and O4 (0.22 μB) count as induced, and not as spins. Induced moments are by Hirshfeld's partitioning.", "All of one atom's couplings add up to: Mn1 +68.5, Mn2 +80.3, Mn3 +36.8, Fe +90.5 meV. In such a sum each counts as positive where it favours this order. The model fades them out between 7 and 14 Å, and each sum is of the faded ones, though the chief couplings are given whole. In the model, parallel spins lie 66 meV per spin above this order, with the structure held.", "In the model this order is stable against every small turn, so no spiral, canting or other order lies lower.", "In one direction its order has next to no stiffness, since its layers or chains are hardly coupled or since couplings cancel, and a lone layer or chain of such spins never quite orders. So the Monte Carlo's figure is only an estimate: the temperature at which the order spreads across the finite sample that was simulated, or across one of its layers. Whether and where the real crystal orders would depend on its anisotropy and on quantum fluctuations, which are left out.", "The response is on a k-mesh of 90 points, with a smearing of 0.05 eV.", "With the same couplings, quantum spins that all had one S would have mean-field and Curie–Weiss temperatures (S + 1)/S times as large as these classical ones. But the model's moments differ in size, and if the real spins do too, no such factor holds.", "For Cr, Mn, Fe and Ni, r²SCAN's couplings are usually too strong (judging by Alaei et al., arXiv:2504.15764). Classical spins order too low, which partly hides that in the temperature."]}, "run_times": {"this_property": ["r²SCAN single point (26 atoms, 54 k-points, spin-polarised, light settings): 12 s on 16 vCPUs (Intel Xeon).", "r²SCAN single point with exchange couplings (26 atoms, 90 k-points, spin-polarised): 14 min on 16 vCPUs (Intel Xeon).", "UppASD, classical Heisenberg Monte Carlo temperature scan with the model's ground state and spin waves (8 spins and 1,284 couplings per cell, supercells of some thousands of spins): 4.3 min on 2 vCPUs (AMD EPYC).", "Together these used 3.8 vCPU-hours."]}}